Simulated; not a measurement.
{"formula": "ScOF", "space_group": "P2_1/c", "property": "elastic stiffness", "method": {"name": "r²SCAN, from the stresses under strains of about 1% with the atoms relaxed, at 0 K", "program": "dft", "known_error": "In our tests of r²SCAN on semiconductors and insulators without moments, the bulk modulus was typically 6% from the measured one (167 crystals), and the shear modulus 4%, mostly too high (57)."}, "notes": ["The constants are the independent ones, in Voigt's notation, with x along a and y in the plane of a and b.", "The first three moduli are a polycrystal's, as Hill's means of Reuss's and Voigt's bounds, and they give the sound speeds and the Debye temperature. The hydrostatic bulk modulus is a single crystal's, in the limit of zero pressure. The minimum conductivity is Cahill's estimate of what vibrations alone would carry in the same solid fully disordered, at high temperature, and isn't the crystal's.", "An elastically stable crystal can still have unstable vibrations.", "The remaining notes are on the crystal's structure and ground state.", "The gap in r²SCAN is typically 20 to 30% too narrow, by our tests."], "caution": "Some of these results are doubtful; see the notes after them.", "structure": {"cell": {"a": 5.267, "b": 4.924, "c": 5.694, "beta": 91.53}, "sites": [["Sc", "4e", 0.2168, 0.0095, 0.3249], ["O", "4e", 0.0784, 0.2278, 0.5948], ["F", "4e", 0.4266, 0.7225, 0.1176]], "relaxed_in": "r²SCAN", "starting_structure": "a calculated one from the Materials Project"}, "values": {"bulk_modulus_GPa": 67.1, "shear_modulus_GPa": 31.9, "young_modulus_GPa": 82.5, "poisson_ratio": 0.29, "elastically_stable": true, "elastic_constants_GPa": {"C11": 187, "C12": 103, "C13": 29.1, "C22": 184, "C23": 102, "C33": 119, "C44": 73.7, "C55": 39.5, "C66": 59.2, "C15": -11.9, "C25": -4.8, "C35": -41.7, "C46": -14.5}, "density_g_per_cm3": 3.6, "hydrostatic_bulk_modulus_GPa": 27.5, "bulk_modulus_bounds_GPa": [27.5, 107], "shear_modulus_bounds_GPa": [12.2, 51.5], "universal_anisotropy_index": 19, "bulk_over_shear_modulus": 2.11, "young_moduli_along_x_y_z_GPa": [67.4, 21.5, 12.4], "linear_compressibilities_along_x_y_z_per_TPa": [17.8, -30.2, 48.7], "longitudinal_sound_speed_km_per_s": 5.52, "transverse_sound_speed_km_per_s": 2.98, "mean_sound_speed_km_per_s": 3.32, "debye_temperature_K": 428, "minimum_lattice_thermal_conductivity_W_per_m_K": 1.2}, "ground_state": {"method": "r²SCAN", "program": "dft", "energy_above_hull_meV_per_atom": 70, "magnetic_order": "none"}, "notes_on_the_results": {"notes": ["The crystal is so anisotropic that its polycrystal's moduli are only a rough guide.", "The remaining notes are on the crystal's structure and ground state.", "The crystal lies 70 meV per atom above another structure of this formula, one from the Materials Project in space group P2_1/c too but with its atoms arranged differently."]}, "run_times": {"this_property": ["r²SCAN relaxation in a fixed cell for the elastic constants, 9 runs (12 atoms, 140 k-points): from 8 s (2 steps) to 27 s (5 steps) on 16 vCPUs, summing to 2.0 min."]}}